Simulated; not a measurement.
{"subject": "A step of wet etching: the Si–Si bond of SiHF₂–SiH₃, attacked in water by H₂O₂ with F⁻, as an oxidant, with 3 further water molecules", "context": "The cluster is a free molecule that stands for one site of silicon, with no lattice to hold it. The etchant is met in buffered HF with H₂O₂. Clusters and etchants are crossed systematically, so this needn't be a workable etch, and one step's rate isn't a film's etch rate.", "cluster_smiles": "F[SiH:1](F)[SiH3:2]", "etchant_smiles": "[OH:3][OH:4].[F-]", "numbered_atoms": "1 is the centre, 2 leaves it, and 3 or an atom like it attacks, and parts from 4. Protons on N, O, S and halogens are free to move, so the names are of the starting forms.", "total_charge": -1, "method": {"search": "A learned potential (OrbMol-v2), with a correction for the solvent that we fitted to DFT, searched at random for the complexes, intermediates and saddles, with protons passing directly or by way of the other molecules. It kept only paths on which the named etchant breaks the named bond, though a water may bind the centre too, and which leave the cluster's other bonds whole. So an attack by another of the molecules, on another bond or on a capping group may be faster. Most of that search ran on a quicker network that we taught to copy the potential, which then refined the lowest. All structures are closed shells, so no path by way of radicals, or of the solid's own electrons and holes, was searched.", "structures_and_vibrations": "B3LYP-D4 in PySCF, in a C-PCM continuum of water with SMD's radii (but at least 2 Å for metals), then converged the lowest candidates, followed each saddle downhill to both its ends by relaxations in short steps, and gave the vibrations, by differences of its forces. Its basis is def2-SVP on H to F, and def2-TZVP on heavier atoms without the main groups' f functions, with diffuse functions on N, chalcogens and halogens. Every structure, vibration and energy here is from DFT or beyond. ", "energies": "Final energies are single points by PySCF, in the def2-TZVPD basis with density fitting, in SMD's continuum of water at 25 °C, with SMD18's radii for Br and I and at least 2 Å for each metal. Elements past Kr have def2's scalar-relativistic core potentials, and there is no other relativity, no spin–orbit coupling and no counterpoise correction. The second continuum is C-PCM, with 1.2 times the van der Waals radii (1.32 Å for H, and at least 2.4 Å for metals) and no surface tensions. The values in a vacuum are on the same structures. There most ions with two or more negative charges don't bind their last electrons, which only the basis holds in. CCSD(T) is a composite estimate of its basis limit in a vacuum, with ωB97M-V's solvation energy added: Hartree–Fock in quadruple zeta, MP2's correlation extrapolated from triple and quadruple zeta (both by PySCF), and Psi4's DLPNO-CCSD(T) less its local MP2 in triple zeta, with its normal cut-offs, but for a tight one on pairs and looser ones on triples. The bases are jun-cc-pV(n+d)Z for H, B to F and Al to Cl, cc-pwCVnZ for the d block, and aug-cc-pwCVnZ less its highest diffuse shell for the heavier p block, with core potentials from Cu on. The d block's outer cores and the heavier p block's d shells are correlated, and other cores are frozen. On 14 small reactions of ours, the local approximation was 0.014 eV (0.6% of their mean size) from canonical CCSD(T) on average, and at most 0.04 eV (3%), and bound every complex a little too weakly.", "charges_and_bond_orders": "Charges, Wiberg's bond orders (both in intrinsic atomic orbitals) and frontier levels are ωB97M-V's in SMD. Atoms are numbered by their lines in that point's own structure, and angles are in degrees.", "free_energies": "A free energy adds to each method's energy the zero-point and thermal terms of a rigid rotor and harmonic oscillator, with Grimme's free-rotor entropy for soft modes, at 1 mol/L. Each state is the lowest arrangement that was found for it, with no symmetry number or entropy of conformers, so values are for one bond. Changes of conformer and of hydrogen bonds, the moves of protons away from an intermediate's centre or within the reactants' and products' complexes, and a metal's uptake of water are all taken to be fast.", "barriers_and_rates": "The barrier is the largest rise in free energy along the path, from the separate reactants, their complex, or any intermediate that is reached before that rise's top. B3LYP-D4, with estimated thermal terms, judges which minima off the path are so reached. But where such a minimum seemed deep enough to raise the barrier, and its way in lay within about 30 kJ/mol of that top, ωB97M-V at 25 °C settles it for all methods. Every method's barrier is along the path that is lowest by ωB97M-V, which needn't be its own lowest. Rates are Eyring's, with no tunnelling or recrossing. The continuum is that of pure water at 25 °C at every temperature, which is a rough stand-in for a hot or concentrated bath, and its own entropy is counted in the energy. Bringing molecules together costs a gas's entropy here, so a barrier from the separate reactants probably grows too fast with temperature, by roughly 15 kJ/mol in 100 K, and these rates give no reliable activation energy."}, "known_errors": "These calculations missed their check against measurements, in every method. On 31 measured rates of molecules in water, ωB97M-V's barriers are 13 kJ/mol (17%) off on average, which is over a hundredfold in rate. It orders 49 of 53 clearly different pairs of molecules' rates rightly, but its differences are about as far off as the measured ones are large. Against 19 etch rates of Si, Ge and their compounds, each taken as one site's barrier, it's 27 kJ/mol (30%) off, and orders only 16 of 21 clear pairs rightly, so it doesn't predict selectivities. Its 22 activation energies are 30 kJ/mol (51%) too low on average. No molecule tested an oxidation, fluoride's attack on Si, or any bond of Si or Ge but Si–O, and nothing tested HfO₂, ZrO₂, a low-k film or any III–V compound but AlN. For Si–Si and Si–H bonds, ωB97M-V's barriers are 4 kJ/mol (5%) off on average against five etch rates of silicon, in baths with no oxidant. In our oxidations by peroxides, ωB97M-V is on average 14 kJ/mol (about 12% of the barrier) above CCSD(T) at 100 highest saddles whose O–O is over 1.7 Å, by up to 49, but on average level with it at 292 shorter ones. So a barrier with a long O–O is probably too high, and its choice between two mechanisms with unlike O–O lengths is unreliable. The products' complex is the lowest oxidised form that was found, which may lie further steps beyond the last saddle. In our own tests, three new searches in place of the one, with an earlier and less thorough way of following them up, moved 102 barriers by 4 kJ/mol (6%) on average, 13 of them by over 10, and by at most 26. Converging and vibrating the structures again in a triple-zeta basis on every atom moved 21 smaller cases' barriers by 1.2 kJ/mol (1.4%) on average, and by at most 4. The forces leave out the grid's response. Adding it, on a finer grid, moved 34 structures' free energies by 0.3 kJ/mol on average (0.4% of a typical barrier), and by at most 3.", "separate_reactants": {"about": "The zero of every level is the cluster alone at 1 mol/L, and the etchant together with its waters at 1 mol/L, each in the continuum. That leaves out the coming together of F⁻ and H₂O₂ from a dilute bath, whose free energy is −6 kJ/mol by ωB97M-V at 1 mol/L, from three waters round each. The etchant's waters are arranged as in a further search, for forms with fewer hydrogen bonds, whose softer vibrations lower the free energy. ", "cluster": {"centre": "Si2", "centre's_charge": 1.35, "centre's_neighbours": [{"atoms": "Si2–Si4", "group": "SiH₃, which leaves", "length_ang": 2.346, "bond_order": 0.95, "charge": 0.35}, {"atoms": "Si2–F1", "group": "F", "length_ang": 1.621, "bond_order": 0.63, "charge": -0.59, "hydrogen_bonds_accepted": 0, "angle_from_the_leaving_atom": 110}, {"atoms": "Si2–F3", "group": "F", "length_ang": 1.621, "bond_order": 0.63, "charge": -0.59, "hydrogen_bonds_accepted": 0, "angle_from_the_leaving_atom": 109}, {"atoms": "Si2–H5", "group": "H", "length_ang": 1.476, "bond_order": 0.89, "charge": -0.18, "angle_from_the_leaving_atom": 119}], "highest_filled_eV": -10.514, "lowest_empty_eV": 1.002}, "etchant_with_its_waters": {"molecules": "H₂O₂ + F⁻ + 3 H₂O", "highest_filled_eV": -10.671, "imaginary_modes_counted_as_real_per_cm": ["10i"]}}, "mechanism": "oxidation in several steps", "lowest_path_found": [{"point": "the reactants' complex", "molecules": "Si₂H₄F₂ + H₂O₂ + F⁻ + 3 H₂O", "free_energy_at_25_C_kJ_per_mol": {"ωB97M-V": 31.0, "PBE0-D3(BJ)": 35.7, "r²SCAN-D4": 27.4, "LC-ωPBE-D3(BJ)": 38.0, "CCSD(T)": 40.7, "ωB97M-V in C-PCM": 23.6}, "energy_without_thermal_terms_by_ωB97M-V_kJ_per_mol": -48.0, "centre": "Si2", "centre's_charge": 1.31, "centre's_neighbours": [{"atoms": "Si2–Si4", "group": "SiH₃, which leaves", "length_ang": 2.333, "bond_order": 0.95, "charge": 0.35}, {"atoms": "Si2–F1", "group": "F", "length_ang": 1.639, "bond_order": 0.59, "charge": -0.6, "hydrogen_bonds_accepted": 0, "angle_from_the_leaving_atom": 108}, {"atoms": "Si2–F3", "group": "F", "length_ang": 1.636, "bond_order": 0.6, "charge": -0.6, "hydrogen_bonds_accepted": 0, "angle_from_the_leaving_atom": 108}, {"atoms": "Si2–H11", "group": "H", "length_ang": 1.464, "bond_order": 0.88, "charge": -0.18, "angle_from_the_leaving_atom": 127}]}, {"point": "held point 1", "what": "No lower saddle was found for this part, in which Si2–O6 forms. In its place this is the structure relaxed with Si2–O5 held apart, from which DFT falls to this part's other end when it's let go. But that descent doesn't close the held bond, and stops with those atoms still 2.94 Å apart.", "force_left_on_that_bond_eV_per_ang": 0.08, "free_energy_at_25_C_kJ_per_mol": {"ωB97M-V": 31.1, "PBE0-D3(BJ)": 31.9, "r²SCAN-D4": 25.8, "LC-ωPBE-D3(BJ)": 36.6, "CCSD(T)": 37.7, "ωB97M-V in C-PCM": 27.1}, "energy_without_thermal_terms_by_ωB97M-V_kJ_per_mol": -39.1, "centre": "Si2", "centre's_charge": 1.31, "centre's_neighbours": [{"atoms": "Si2–Si4", "group": "SiH₃, which leaves", "length_ang": 2.343, "bond_order": 0.95, "charge": 0.35}, {"atoms": "Si2–F1", "group": "F", "length_ang": 1.626, "bond_order": 0.61, "charge": -0.58, "hydrogen_bonds_accepted": 0, "angle_from_the_leaving_atom": 112}, {"atoms": "Si2–F3", "group": "F", "length_ang": 1.636, "bond_order": 0.6, "charge": -0.6, "hydrogen_bonds_accepted": 0, "angle_from_the_leaving_atom": 107}, {"atoms": "Si2–O5", "group": "OH(O)", "length_ang": 3.767, "bond_order": 0, "charge": -0.47, "hydrogen_bonds_accepted": 0, "angle_from_the_leaving_atom": 67}, {"atoms": "Si2–H11", "group": "H", "length_ang": 1.472, "bond_order": 0.88, "charge": -0.18, "angle_from_the_leaving_atom": 122}]}, {"point": "intermediate 1", "what": "an adduct", "molecules": "Si₂H₆O₂F₂ + F⁻ + 3 H₂O", "free_energy_at_25_C_kJ_per_mol": {"ωB97M-V": 23.9, "PBE0-D3(BJ)": 23.3, "r²SCAN-D4": 13.2, "LC-ωPBE-D3(BJ)": 28.9, "CCSD(T)": 33.6, "ωB97M-V in C-PCM": 18.1}, "energy_without_thermal_terms_by_ωB97M-V_kJ_per_mol": -50.1, "centre": "Si2", "centre's_charge": 1.3, "centre's_neighbours": [{"atoms": "Si2–Si4", "group": "SiH₃, which leaves", "length_ang": 2.353, "bond_order": 0.92, "charge": 0.31}, {"atoms": "Si2–F1", "group": "F", "length_ang": 1.694, "bond_order": 0.5, "charge": -0.64, "hydrogen_bonds_accepted": 0, "angle_from_the_leaving_atom": 93}, {"atoms": "Si2–F3", "group": "F", "length_ang": 1.649, "bond_order": 0.58, "charge": -0.59, "hydrogen_bonds_accepted": 1, "angle_from_the_leaving_atom": 118}, {"atoms": "Si2–O5", "group": "OH(O)", "length_ang": 2.003, "bond_order": 0.35, "charge": -0.42, "hydrogen_bonds_accepted": 0, "angle_from_the_leaving_atom": 86}, {"atoms": "Si2–H11", "group": "H", "length_ang": 1.473, "bond_order": 0.87, "charge": -0.2, "angle_from_the_leaving_atom": 127}]}, {"point": "saddle 1", "what": "Between the two ends of its descents, H15 moves from O5 to O10, H18 moves from O8 to F7 and H21 moves from O10 to O8.", "unstable_mode_per_cm": "602i", "that_mode_mostly_changes": ["O5–H15", "O10–H15"], "free_energy_at_25_C_kJ_per_mol": {"ωB97M-V": 49.9, "PBE0-D3(BJ)": 41.2, "r²SCAN-D4": 29.9, "LC-ωPBE-D3(BJ)": 50.1, "CCSD(T)": 65.0, "ωB97M-V in C-PCM": 45.8}, "energy_without_thermal_terms_by_ωB97M-V_kJ_per_mol": -21.2, "centre": "Si2", "centre's_charge": 1.3, "centre's_neighbours": [{"atoms": "Si2–Si4", "group": "SiH₃, which leaves", "length_ang": 2.359, "bond_order": 0.9, "charge": 0.3}, {"atoms": "Si2–F1", "group": "F", "length_ang": 1.663, "bond_order": 0.56, "charge": -0.59, "hydrogen_bonds_accepted": 1, "angle_from_the_leaving_atom": 118}, {"atoms": "Si2–F3", "group": "F", "length_ang": 1.716, "bond_order": 0.48, "charge": -0.66, "hydrogen_bonds_accepted": 0, "angle_from_the_leaving_atom": 90}, {"atoms": "Si2–O5", "group": "O(O)", "length_ang": 1.886, "bond_order": 0.44, "charge": -0.46, "hydrogen_bonds_accepted": 1, "angle_from_the_leaving_atom": 88}, {"atoms": "Si2–H11", "group": "H", "length_ang": 1.476, "bond_order": 0.87, "charge": -0.2, "angle_from_the_leaving_atom": 129}], "other_changing_bonds": [{"atoms": "O5–H15", "length_ang": 1.216, "bond_order": 0.41}, {"atoms": "O8–H21", "length_ang": 1.512, "bond_order": 0.21}, {"atoms": "O10–H15", "length_ang": 1.202, "bond_order": 0.42}, {"atoms": "O10–H21", "length_ang": 1.037, "bond_order": 0.64}]}, {"point": "intermediate 2", "what": "an adduct", "molecules": "Si₂H₅O₂F₂⁻ + HF + 3 H₂O", "free_energy_at_25_C_kJ_per_mol": {"ωB97M-V": 20.6, "PBE0-D3(BJ)": 18.2, "r²SCAN-D4": 6.9, "LC-ωPBE-D3(BJ)": 28.0, "CCSD(T)": 28.0, "ωB97M-V in C-PCM": 11.4}, "energy_without_thermal_terms_by_ωB97M-V_kJ_per_mol": -53.4, "centre": "Si2", "centre's_charge": 1.32, "centre's_neighbours": [{"atoms": "Si2–Si4", "group": "SiH₃, which leaves", "length_ang": 2.365, "bond_order": 0.88, "charge": 0.28}, {"atoms": "Si2–F1", "group": "F", "length_ang": 1.676, "bond_order": 0.55, "charge": -0.59, "hydrogen_bonds_accepted": 1, "angle_from_the_leaving_atom": 119}, {"atoms": "Si2–F3", "group": "F", "length_ang": 1.734, "bond_order": 0.46, "charge": -0.66, "hydrogen_bonds_accepted": 0, "angle_from_the_leaving_atom": 88}, {"atoms": "Si2–O6", "group": "O(O)", "length_ang": 1.799, "bond_order": 0.52, "charge": -0.55, "hydrogen_bonds_accepted": 1, "angle_from_the_leaving_atom": 86}, {"atoms": "Si2–H11", "group": "H", "length_ang": 1.483, "bond_order": 0.85, "charge": -0.23, "angle_from_the_leaving_atom": 130}]}, {"point": "saddle 2", "what": "Between the two ends of its descents, Si4–O6 forms, Si2–Si4 breaks, O5–O6 breaks, H18 moves from O8 to O5, H21 moves from F7 to O10 and H22 moves from O10 to O8.", "unstable_mode_per_cm": "347i", "that_mode_mostly_changes": ["O5–O6", "Si4–O6"], "free_energy_at_25_C_kJ_per_mol": {"ωB97M-V": 57.6, "PBE0-D3(BJ)": 44.4, "r²SCAN-D4": 14.2, "LC-ωPBE-D3(BJ)": 79.1, "CCSD(T)": 54.4, "ωB97M-V in C-PCM": 45.7}, "energy_without_thermal_terms_by_ωB97M-V_kJ_per_mol": -12.1, "centre": "Si2", "centre's_charge": 1.45, "centre's_neighbours": [{"atoms": "Si2–Si4", "group": "SiH₃, which leaves", "length_ang": 2.465, "bond_order": 0.69, "charge": 0.26}, {"atoms": "Si2–F1", "group": "F", "length_ang": 1.68, "bond_order": 0.52, "charge": -0.63, "hydrogen_bonds_accepted": 0, "angle_from_the_leaving_atom": 171}, {"atoms": "Si2–F3", "group": "F", "length_ang": 1.657, "bond_order": 0.56, "charge": -0.61, "hydrogen_bonds_accepted": 0, "angle_from_the_leaving_atom": 92}, {"atoms": "Si2–O6", "group": "O(O)", "length_ang": 1.699, "bond_order": 0.67, "charge": -0.57, "hydrogen_bonds_accepted": 1, "angle_from_the_leaving_atom": 75}, {"atoms": "Si2–H11", "group": "H", "length_ang": 1.49, "bond_order": 0.81, "charge": -0.24, "angle_from_the_leaving_atom": 93}], "other_changing_bonds": [{"atoms": "Si4–O6", "length_ang": 2.616, "bond_order": 0.13}, {"atoms": "O5–O6", "length_ang": 1.604, "bond_order": 0.82}, {"atoms": "F7–H21", "length_ang": 1.019, "bond_order": 0.54}, {"atoms": "O10–H21", "length_ang": 1.4, "bond_order": 0.27}]}, {"point": "the products' complex", "molecules": "Si₂H₄OF₃⁻ + 4 H₂O", "free_energy_at_25_C_kJ_per_mol": {"ωB97M-V": -555.2, "PBE0-D3(BJ)": -524.6, "r²SCAN-D4": -546.4, "LC-ωPBE-D3(BJ)": -535.6, "CCSD(T)": -560.5, "ωB97M-V in C-PCM": -560.8}, "energy_without_thermal_terms_by_ωB97M-V_kJ_per_mol": -640.6, "centre": "Si2", "centre's_charge": 1.74, "centre's_neighbours": [{"atoms": "Si2–Si4", "group": "SiH₃(O), which leaves", "length_ang": 3.055, "bond_order": 0, "charge": 1.02}, {"atoms": "Si2–F1", "group": "F", "length_ang": 1.741, "bond_order": 0.46, "charge": -0.63, "hydrogen_bonds_accepted": 1}, {"atoms": "Si2–F3", "group": "F", "length_ang": 1.642, "bond_order": 0.59, "charge": -0.6, "hydrogen_bonds_accepted": 0}, {"atoms": "Si2–O6", "group": "O(Si)", "length_ang": 1.67, "bond_order": 0.67, "charge": -1.01, "hydrogen_bonds_accepted": 1}, {"atoms": "Si2–F7", "group": "F", "length_ang": 1.729, "bond_order": 0.47, "charge": -0.63, "hydrogen_bonds_accepted": 1}, {"atoms": "Si2–H11", "group": "H", "length_ang": 1.472, "bond_order": 0.83, "charge": -0.24}]}], "barrier": {"at_25_C_kJ_per_mol": {"ωB97M-V": 63.5, "PBE0-D3(BJ)": 46.1, "r²SCAN-D4": 36.6, "LC-ωPBE-D3(BJ)": 79.1, "CCSD(T)": 65.0, "ωB97M-V in C-PCM": 56.2}, "range_over_the_methods_kJ_per_mol": 42.5, "that_range_as_percent_of_ωB97M-V's_barrier": 67, "by_ωB97M-V_it_runs": "from intermediate 3, a side well that is reached more easily than that top, to saddle 2", "its_parts_by_ωB97M-V_kJ_per_mol": {"energy_in_a_vacuum": 57.6, "the_continuum": 15.8, "zero_point_energy": -10.7, "thermal_enthalpy": -1.9, "minus_T_times_entropy": 2.7}, "the_same_rise_by_the_structures'_B3LYP-D4_kJ_per_mol": 42.9}, "rates": [{"celsius": 25, "barrier_by_ωB97M-V_kJ_per_mol": 63.5, "log10_of_the_rate_per_second_with_1_mol_per_L_of_etchant_with_its_parts_together": {"ωB97M-V": 1.7, "PBE0-D3(BJ)": 4.7, "r²SCAN-D4": 6.4, "LC-ωPBE-D3(BJ)": -1.1, "CCSD(T)": 1.4, "ωB97M-V in C-PCM": 2.9}}, {"celsius": 80, "barrier_by_ωB97M-V_kJ_per_mol": 70.0, "log10_of_the_rate_per_second_with_1_mol_per_L_of_etchant_with_its_parts_together": {"ωB97M-V": 2.5, "PBE0-D3(BJ)": 4.5, "r²SCAN-D4": 6.5, "LC-ωPBE-D3(BJ)": -0.7, "CCSD(T)": 1.3, "ωB97M-V in C-PCM": 4.1}}], "other_minima": [{"point": "intermediate 3", "what": "an adduct", "molecules": "Si₂H₄F₃⁻ + H₂O₂ + 3 H₂O", "free_energy_at_25_C_kJ_per_mol": {"ωB97M-V": -5.9, "PBE0-D3(BJ)": -1.7, "r²SCAN-D4": -6.8, "LC-ωPBE-D3(BJ)": 1.8, "CCSD(T)": 0.5, "ωB97M-V in C-PCM": -10.4}, "energy_without_thermal_terms_by_ωB97M-V_kJ_per_mol": -85.5, "centre": "Si2", "centre's_charge": 1.34, "centre's_neighbours": [{"atoms": "Si2–Si4", "group": "SiH₃, which leaves", "length_ang": 2.354, "bond_order": 0.92, "charge": 0.28}, {"atoms": "Si2–F1", "group": "F", "length_ang": 1.758, "bond_order": 0.44, "charge": -0.63, "hydrogen_bonds_accepted": 1, "angle_from_the_leaving_atom": 93}, {"atoms": "Si2–F3", "group": "F", "length_ang": 1.664, "bond_order": 0.57, "charge": -0.59, "hydrogen_bonds_accepted": 1, "angle_from_the_leaving_atom": 119}, {"atoms": "Si2–F7", "group": "F", "length_ang": 1.767, "bond_order": 0.44, "charge": -0.64, "hydrogen_bonds_accepted": 1, "angle_from_the_leaving_atom": 89}, {"atoms": "Si2–H11", "group": "H", "length_ang": 1.48, "bond_order": 0.87, "charge": -0.21, "angle_from_the_leaving_atom": 126}]}], "ways_into_side_wells": [{"from": "the reactants' complex", "to": "intermediate 3", "point": "held point 2", "what": "No lower saddle was found for this part, in which Si2–F7 forms. In its place this is the structure relaxed with Si2–F7 held apart, from which DFT falls to the bonded side when it's let go.", "force_left_on_that_bond_eV_per_ang": 0.09, "free_energy_at_25_C_kJ_per_mol": {"ωB97M-V": 42.2, "PBE0-D3(BJ)": 39.7, "r²SCAN-D4": 36.6, "LC-ωPBE-D3(BJ)": 44.4, "CCSD(T)": 45.2, "ωB97M-V in C-PCM": 42.4}, "energy_without_thermal_terms_by_ωB97M-V_kJ_per_mol": -27.3, "centre": "Si2", "centre's_charge": 1.34, "centre's_neighbours": [{"atoms": "Si2–Si4", "group": "SiH₃, which leaves", "length_ang": 2.353, "bond_order": 0.95, "charge": 0.35}, {"atoms": "Si2–F1", "group": "F", "length_ang": 1.624, "bond_order": 0.62, "charge": -0.58, "hydrogen_bonds_accepted": 0, "angle_from_the_leaving_atom": 110}, {"atoms": "Si2–F3", "group": "F", "length_ang": 1.623, "bond_order": 0.63, "charge": -0.59, "hydrogen_bonds_accepted": 0, "angle_from_the_leaving_atom": 109}, {"atoms": "Si2–F7", "group": "F", "length_ang": 3.677, "bond_order": 0, "charge": -0.68, "hydrogen_bonds_accepted": 3, "angle_from_the_leaving_atom": 61}, {"atoms": "Si2–H11", "group": "H", "length_ang": 1.474, "bond_order": 0.89, "charge": -0.18, "angle_from_the_leaving_atom": 120}]}], "net_reaction": {"about": "That bond's reaction with the neutral reagent, between separate molecules in the continuum with no explicit water, each at 1 mol/L but for water, which is pure. The path's own products may differ from these, as by taking up water. Against eight measured equilibria, ωB97M-V's net reactions are 28 kJ/mol (109%) too favourable for the four in which HF replaces a borate's OH, and 6 (47%) off on average for the rest.", "smiles": "F[SiH](F)[SiH3] + OO >> F[SiH](F)O[SiH3] + O", "free_energy_at_25_C_kJ_per_mol": {"ωB97M-V": -552.1, "PBE0-D3(BJ)": -526.7, "r²SCAN-D4": -542.3, "LC-ωPBE-D3(BJ)": -540.4, "CCSD(T)": -564.0, "ωB97M-V in C-PCM": -554.6}, "energy_without_thermal_terms_by_ωB97M-V_kJ_per_mol": -567.7}, "other_saddles_or_held_points": {"about": "These are the structures' own B3LYP-D4 energies, with no thermal terms, above the reactants' complex. None is on the paths above.", "list": [{"between": ["the reactants' complex", "an adduct"], "is_a_saddle": false, "energy_kJ_per_mol": 17.3, "changing_bonds_ang": ["Si–O 3.37"]}, {"between": ["an adduct", "an adduct"], "is_a_saddle": true, "energy_kJ_per_mol": 21.3, "changing_bonds_ang": ["F–H 1.28", "O–H 1.10", "O–H 1.13", "O–H 1.31"]}, {"between": ["the reactants' complex", "intermediate 2"], "is_a_saddle": false, "energy_kJ_per_mol": 25.2, "changing_bonds_ang": ["Si–O 3.37"]}, {"between": ["the products' complex", "intermediate 3"], "is_a_saddle": true, "energy_kJ_per_mol": 37.8, "changing_bonds_ang": ["Si–Si 2.50", "Si–O 1.87", "Si–O 2.67", "O–O 1.66", "O–H 1.06", "O–H 1.47"]}]}, "starts_in_the_search": 8478, "series": ["Si–SiH₃, with H or F on the centre, in which what changes is the number of F groups on the centre", "SiHF₂–SiH₃ with each etchant"], "structures_ang": {"the separate cluster": ["F 0.744 1.172 1.769", "Si -0.167 1.025 0.436", "F 0.447 2.118 -0.592", "Si 0.087 -1.126 -0.465", "H -1.520 1.492 0.795", "H -0.664 -1.192 -1.743", "H 1.530 -1.375 -0.700", "H -0.457 -2.113 0.500"], "the reactants' complex": ["F 2.632 0.932 0.536", "Si 1.180 0.612 1.225", "F 1.278 1.546 2.564", "Si 1.196 -1.622 1.899", "O 1.096 -0.893 -1.169", "O -0.059 -1.672 -1.543", "F -2.004 -0.549 -0.348", "O -1.847 1.610 -1.766", "O 0.693 1.274 -2.680", "O -1.403 0.145 2.072", "H 0.205 1.265 0.350", "H 2.508 -2.235 1.558", "H 0.117 -2.412 1.266", "H 1.030 -1.681 3.376", "H 1.031 -0.106 -1.783", "H -0.818 -1.236 -1.034", "H -1.946 0.801 -1.185", "H -1.890 2.365 -1.159", "H 0.642 1.101 -3.632", "H -0.242 1.454 -2.396", "H -1.697 -0.157 1.166", "H -1.704 -0.544 2.683"], "held point 1": ["F -0.459 -0.154 -1.556", "Si 0.792 0.881 -1.644", "F 1.053 0.919 -3.258", "Si 0.169 3.044 -0.995", "O -0.334 1.085 1.946", "O 0.709 0.704 1.022", "F 0.938 -1.761 1.402", "O 1.996 -2.857 -0.730", "O -1.530 -2.509 1.211", "O -2.450 -0.003 0.679", "H 2.000 0.227 -1.115", "H 1.183 3.594 -0.063", "H -1.158 3.000 -0.337", "H 0.086 3.917 -2.195", "H -1.160 0.753 1.491", "H 0.826 -0.294 1.202", "H 1.611 -2.422 0.076", "H 2.528 -2.166 -1.150", "H -1.813 -2.861 2.068", "H -0.567 -2.264 1.329", "H -2.204 -0.946 0.871", "H -2.215 0.114 -0.255"], "intermediate 1": ["F -0.990 0.275 -3.416", "Si -0.107 0.592 -2.005", "F -1.432 0.489 -1.029", "Si 1.236 -1.321 -2.280", "O 0.988 0.971 -0.371", "O 0.865 2.287 0.204", "F 1.031 -0.529 1.477", "O -0.675 -2.446 0.694", "O -0.608 0.435 3.307", "O -1.528 2.124 1.371", "H 0.240 1.977 -2.368", "H 2.128 -1.065 -3.445", "H 0.374 -2.484 -2.617", "H 2.089 -1.676 -1.119", "H 1.016 0.277 0.483", "H -0.038 2.267 0.648", "H -0.144 -3.199 0.394", "H -0.015 -1.776 0.987", "H -1.209 -0.275 3.579", "H 0.028 0.011 2.677", "H -1.308 1.515 2.122", "H -1.943 1.550 0.705"], "saddle 1": ["F 0.310 1.734 0.632", "Si 0.422 1.677 -1.026", "F -0.330 3.213 -1.171", "Si -1.374 0.707 -2.210", "O 1.207 -0.035 -0.922", "O 2.545 -0.073 -0.368", "F 2.345 -0.522 2.061", "O 0.139 -1.762 2.231", "O -1.637 0.399 2.173", "O 0.302 -2.176 -0.270", "H 1.715 2.171 -1.537", "H -2.653 1.118 -1.568", "H -1.375 1.244 -3.599", "H -1.364 -0.777 -2.299", "H 0.705 -1.102 -0.627", "H 2.409 -0.235 0.645", "H -0.547 -1.059 2.296", "H 1.018 -1.262 2.248", "H -2.395 0.225 1.593", "H -1.037 0.949 1.636", "H 0.160 -2.084 0.754", "H -0.565 -2.350 -0.672"], "intermediate 2": ["F -1.396 -0.423 1.895", "Si -1.463 1.092 1.181", "F -3.080 1.292 1.773", "Si -2.333 1.302 -1.008", "O 1.224 0.717 1.379", "O 0.143 0.869 0.402", "F 2.897 -1.364 -1.520", "O -0.428 -2.847 0.877", "O 3.409 0.971 -0.211", "O 0.563 -1.284 -1.105", "H -0.947 2.138 2.096", "H -1.359 1.197 -2.128", "H -3.015 2.621 -1.146", "H -3.377 0.260 -1.232", "H 2.021 0.872 0.803", "H 0.391 -0.435 -0.603", "H -1.175 -3.417 0.638", "H -0.833 -2.071 1.313", "H 3.320 0.156 -0.753", "H 3.340 1.702 -0.845", "H 1.847 -1.361 -1.329", "H 0.252 -1.986 -0.477"], "saddle 2": ["F -1.275 -1.007 2.088", "Si -1.860 0.172 1.044", "F -2.240 -0.965 -0.100", "Si -2.333 2.018 -0.520", "O 0.778 0.666 1.979", "O -0.413 1.061 0.979", "F 3.586 -2.545 -2.227", "O 1.366 -1.954 1.375", "O 1.267 0.957 -1.300", "O 1.488 -1.753 -1.321", "H -3.003 0.522 1.933", "H -2.353 3.351 0.154", "H -3.724 1.808 -1.037", "H -1.471 2.167 -1.731", "H 1.426 1.327 1.677", "H 1.411 -0.768 -1.411", "H 0.518 -2.360 1.618", "H 1.223 -1.001 1.596", "H 0.818 1.354 -2.062", "H 0.635 1.058 -0.557", "H 2.709 -2.203 -1.837", "H 1.445 -1.905 -0.339"], "the products' complex": ["F 1.799 1.196 1.254", "Si 1.828 -0.016 0.004", "F 1.161 -1.078 1.065", "Si 0.307 2.451 -0.963", "O -2.383 -0.276 1.323", "O 0.744 0.852 -0.923", "F 1.879 -1.277 -1.178", "O -0.543 1.196 2.842", "O -0.087 -3.171 -1.386", "O -1.575 -0.807 -1.255", "H 3.287 0.147 -0.106", "H -0.416 2.655 -2.240", "H 1.506 3.322 -0.929", "H -0.592 2.793 0.162", "H -2.532 -1.130 1.756", "H -0.786 -0.230 -1.288", "H -1.163 0.675 2.284", "H 0.288 1.215 2.332", "H 0.698 -2.595 -1.276", "H -0.120 -3.704 -0.577", "H -1.194 -1.713 -1.300", "H -2.102 -0.506 0.401"], "intermediate 3": ["F 0.493 0.731 -2.452", "Si 1.061 -0.633 -1.499", "F -0.506 -1.183 -1.404", "Si 1.899 0.765 0.200", "O -1.625 1.385 1.575", "O -2.652 1.754 0.630", "F 1.586 -2.031 -0.555", "O 0.585 -2.666 1.906", "O -1.274 2.577 -1.537", "O -1.687 -1.264 1.160", "H 1.816 -1.139 -2.667", "H 1.488 0.293 1.550", "H 1.508 2.194 0.069", "H 3.390 0.712 0.162", "H -1.598 0.391 1.476", "H -2.123 2.041 -0.166", "H 0.428 -3.622 1.945", "H 1.007 -2.514 1.032", "H -0.734 3.348 -1.301", "H -0.630 1.916 -1.875", "H -1.501 -1.289 0.204", "H -0.929 -1.765 1.546"], "held point 2": ["F 0.061 -0.598 2.474", "Si -1.211 -1.093 1.595", "F -2.154 -1.854 2.675", "Si -2.356 0.775 0.738", "O 2.546 -1.995 0.418", "O 3.485 -0.914 0.220", "F 0.315 0.813 -1.154", "O -1.015 2.532 -2.572", "O 1.935 1.196 0.795", "O 0.971 -1.595 -1.716", "H -0.718 -2.134 0.675", "H -3.599 0.927 1.540", "H -2.717 0.536 -0.678", "H -1.524 1.990 0.891", "H 1.954 -1.919 -0.386", "H 2.951 -0.109 0.486", "H -1.949 2.304 -2.461", "H -0.524 1.863 -2.018", "H 1.268 1.090 0.051", "H 1.444 0.985 1.603", "H 0.664 -0.657 -1.526", "H 0.174 -2.142 -1.651"]}, "run_times": ["search by a learned potential (OrbMol-v2) plus a model of solvation, 3 runs (14 to 22 atoms): 145 to 911 s each on 16 vCPUs (AMD EPYC, Intel Xeon).", "convergence of saddles, with the descents to their ends, by B3LYP-D4 in C-PCM water, in PySCF, 8 runs (22 atoms): 191 to 1,073 s each on 8 vCPUs (AMD EPYC, Intel Xeon).", "relaxation of the lowest candidates by B3LYP-D4 in C-PCM water, in PySCF, 8 runs (22 atoms): 37 to 373 s each on 8 vCPUs (AMD EPYC, Intel Xeon).", "vibrations by B3LYP-D4 in C-PCM water, in PySCF, 9 runs (22 atoms): 383 to 783 s each on 16 vCPUs (AMD EPYC, Intel Xeon).", "def2-TZVPD single points in PySCF, in four functionals in SMD water, and in ωB97M-V also in C-PCM and a vacuum, 16 runs (3 to 22 atoms): 18 to 774 s each on 4 vCPUs (AMD EPYC, Intel Xeon).", "search by a learned potential (OrbMol-v2) plus a model of solvation, 4 runs (3 to 9 atoms): 10 to 161 s each on 4 vCPUs (AMD EPYC).", "relaxation of the lowest candidates by B3LYP-D4 in C-PCM water, in PySCF, 5 runs (3 to 14 atoms): 17 to 152 s each on 4 vCPUs (AMD EPYC, Intel Xeon).", "vibrations by B3LYP-D4 in C-PCM water, in PySCF, 5 runs (3 to 14 atoms): 7 to 247 s each on 4 vCPUs (AMD EPYC, Intel Xeon)."]}